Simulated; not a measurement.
{"series": "Adatoms at an A step (with a square microfacet) of Hf(0001)", "what_changes": "the adatom", "about": "These values are gathered from the members' own records, and the series may have further members that aren't given here. A pair of members is compared in the methods that have both. The methods disagree on it if two put it in opposite orders, each by more than any stated margin, and it's otherwise too close to tell if one is within that margin. Signs are counted likewise. A percentage is null where the mean size is within the margin. Agreement between methods doesn't show that they're right.", "quantities": [{"quantity": "barrier for hopping along the step's foot, in eV", "methods_and_checks": ["Plane-wave PAW in the DFT code. Sites and paths were searched on a learned potential that was corrected to each member's first method, and were converged in every semilocal one, while any hybrid's values are single points. The steps lie only four to six rows apart, and wider terraces weren't tried. That, the slab's thinness and its k-mesh can each move a small value by a large part of itself. A barrier for hopping is the highest saddle on the lowest route that was found from the adatom's lowest site to a copy of it, less that site's energy. Against 5 measured barriers along steps, r²SCAN+rVV10's median error is 35% (0.27 eV), and against 10 measured Ehrlich–Schwoebel barriers it is 0.15 eV (120% of their mean size), with 0.68 eV the worst. PBEsol's are 39% and 136%, and RPBE's 30% and 98%. Always guessing the median measured value would err by 18% and 0.05 eV (44%), so both miss our marks. It was noticed afterwards that one measured descent probably counts from a trap at the step's brink. Counted so, r²SCAN+rVV10's median error falls to 0.10 eV (85%), which still misses. Real steps have kinks, at which descent can be easier."], "members": [{"member": "Mg", "note": "Its own record lists a doubt."}, {"member": "Al", "note": "Its own record lists a doubt."}, {"member": "Ti", "note": "Its own record lists a doubt."}, {"member": "Cr", "note": "Its own record lists a doubt."}, {"member": "Mn", "note": "Its own record lists a doubt."}, {"member": "Fe", "note": "Its own record lists a doubt."}, {"member": "Ni", "note": "Its own record lists a doubt."}, {"member": "Cu", "note": "Its own record lists a doubt."}, {"member": "Zn", "note": "Its own record lists a doubt."}, {"member": "Zr", "note": "Its own record lists a doubt."}, {"member": "Mo", "note": "Its own record lists a doubt."}, {"member": "Ru", "note": "Its own record lists a doubt."}, {"member": "Rh", "note": "Its own record lists a doubt."}, {"member": "Pd", "note": "Its own record lists a doubt."}, {"member": "Ag", "note": "Its own record lists a doubt."}, {"member": "In", "note": "Its own record lists a doubt."}, {"member": "Sn", "note": "Its own record lists a doubt."}, {"member": "Sb", "note": "Its own record lists a doubt."}, {"member": "Hf", "note": "Its own record lists a doubt."}, {"member": "Ta", "note": "Its own record lists a doubt."}, {"member": "Ir", "note": "Its own record lists a doubt."}, {"member": "Pt", "note": "Its own record lists a doubt."}, {"member": "Au", "note": "Its own record lists a doubt."}, {"member": "Bi", "note": "Its own record lists a doubt."}]}, {"quantity": "Ehrlich–Schwoebel barrier, by a hop, in eV"}, {"quantity": "Ehrlich–Schwoebel barrier, by exchange, in eV"}, {"quantity": "energy at the step's foot, from the terrace, in eV", "methods_and_checks": ["Plane-wave PAW in the DFT code. Sites and paths were searched on a learned potential that was corrected to each member's first method, and were converged in every semilocal one, while any hybrid's values are single points. The steps lie only four to six rows apart, and wider terraces weren't tried. That, the slab's thinness and its k-mesh can each move a small value by a large part of itself. It is negative where the step's foot binds the adatom more strongly than the terrace does. It wasn't checked against measurements."], "members": [{"member": "Mg", "note": "Its own record lists a doubt."}, {"member": "Ti", "note": "Its own record lists a doubt."}, {"member": "Cr", "note": "Its own record lists a doubt."}, {"member": "Mn", "note": "Its own record lists a doubt."}, {"member": "Fe", "note": "Its own record lists a doubt."}, {"member": "Ni", "note": "Its own record lists a doubt."}, {"member": "Cu", "note": "Its own record lists a doubt."}, {"member": "Zn", "note": "Its own record lists a doubt."}, {"member": "Ru", "note": "Its own record lists a doubt."}, {"member": "Rh", "note": "Its own record lists a doubt."}, {"member": "Pd", "note": "Its own record lists a doubt."}, {"member": "Ag", "note": "Its own record lists a doubt."}, {"member": "In", "note": "Its own record lists a doubt."}, {"member": "Sn", "note": "Its own record lists a doubt."}, {"member": "Sb", "note": "Its own record lists a doubt."}, {"member": "Hf", "note": "Its own record lists a doubt."}, {"member": "Ta", "note": "Its own record lists a doubt."}, {"member": "W", "note": "Its own record lists a doubt, and the adatom is only metastable on the surface."}, {"member": "Ir", "note": "Its own record lists a doubt."}, {"member": "Pt", "note": "Its own record lists a doubt."}, {"member": "Au", "note": "Its own record lists a doubt."}, {"member": "Bi", "note": "Its own record lists a doubt."}]}, {"quantity": "adsorption energy at the step's foot, in eV", "methods_and_checks": ["Plane-wave PAW in the DFT code. Sites and paths were searched on a learned potential that was corrected to each member's first method, and were converged in every semilocal one, while any hybrid's values are single points. The steps lie only four to six rows apart, and wider terraces weren't tried. That, the slab's thinness and its k-mesh can each move a small value by a large part of itself. An adsorption energy is from the clean slab and the free atom, and is negative where the atom binds. Against 26 measured adsorption energies of metal atoms, nearly all on metals, r²SCAN+rVV10's median error is 26% (0.53 eV; always guessing the measured median gives 15%), and it binds too strongly in 21. That misses our mark of 10%."], "members": [{"member": "Mg", "note": "Its own record lists a doubt."}, {"member": "Al", "note": "Its own record lists a doubt."}, {"member": "Ti", "note": "Its own record lists a doubt."}, {"member": "Cr", "note": "Its own record lists a doubt."}, {"member": "Mn", "note": "Its own record lists a doubt."}, {"member": "Fe", "note": "Its own record lists a doubt."}, {"member": "Ni", "note": "Its own record lists a doubt."}, {"member": "Cu", "note": "Its own record lists a doubt."}, {"member": "Zn", "note": "Its own record lists a doubt."}, {"member": "Zr", "note": "Its own record lists a doubt."}, {"member": "Mo", "note": "Its own record lists a doubt."}, {"member": "Ru", "note": "Its own record lists a doubt."}, {"member": "Rh", "note": "Its own record lists a doubt."}, {"member": "Pd", "note": "Its own record lists a doubt."}, {"member": "Ag", "note": "Its own record lists a doubt."}, {"member": "In", "note": "Its own record lists a doubt."}, {"member": "Sn", "note": "Its own record lists a doubt."}, {"member": "Sb", "note": "Its own record lists a doubt."}, {"member": "Hf", "note": "Its own record lists a doubt."}, {"member": "Ta", "note": "Its own record lists a doubt."}, {"member": "W", "note": "Its own record lists a doubt, and the adatom is only metastable on the surface."}, {"member": "Ir", "note": "Its own record lists a doubt."}, {"member": "Pt", "note": "Its own record lists a doubt."}, {"member": "Au", "note": "Its own record lists a doubt."}, {"member": "Bi", "note": "Its own record lists a doubt."}], "agreement": {"margin": 0.02, "all methods": {"on_each_member's_sign": {"agree": 25, "disagree": 0}, "on_each_pair's_order": {"agree": 273, "disagree": 23, "too_close_to_tell": 4}}}}]}